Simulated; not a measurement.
{"formula": "C14H14O2", "space_group": "P-1", "property": "band gap", "method": {"name": "HSE06, without phonons or spin–orbit coupling, but for the values that name the coupling", "program": "dft", "known_error": "In our tests on crystals of molecules or rare-gas atoms, HSE06's gap was 2 to 4.6 eV narrower than our G₀W₀'s and 3.8 narrower than one measured band gap, though 0.3 above one edge of absorption."}, "notes": ["Coordinates of k are in the reciprocal axes of the conventional cell."], "values": {"band_gap_eV": 4.81, "gap_type": "direct", "valence_top_at": "zone-boundary point k = (0.5, 0, 0)", "conduction_bottom_at": "zone-boundary point k = (0.5, 0, 0)", "least_direct_gap_eV": 4.81, "band_gap_with_spin_orbit_eV": 4.81}, "structure": {"cell": {"a": 5.172, "b": 9.764, "c": 10.857, "alpha": 88.9, "beta": 107.29, "gamma": 102.98}, "sites": [["C", "2i", 0.0372, 0.3302, 0.196], ["C", "2i", 0.0627, 0.3185, 0.9806], ["C", "2i", 0.0914, 0.3477, 0.7649], ["C", "2i", 0.1407, 0.9819, 0.3298], ["C", "2i", 0.1703, 0.8859, 0.4398], ["C", "2i", 0.1923, 0.7779, 0.0596], ["C", "2i", 0.2027, 0.9596, 0.222], ["C", "2i", 0.1812, 0.3729, 0.1071], ["C", "2i", 0.2212, 0.7641, 0.8421], ["C", "2i", 0.2176, 0.714, 0.2836], ["C", "2i", 0.3035, 0.8315, 0.1981], ["C", "2i", 0.3345, 0.8169, 0.9693], ["C", "2i", 0.2997, 0.6592, 0.5232], ["C", "2i", 0.3171, 0.7707, 0.4246], ["H", "2i", 0.0361, 0.1627, 0.5513], ["H", "2i", 0.0644, 0.075, 0.3391], ["H", "2i", 0.0856, 0.6169, 0.5224], ["H", "2i", 0.1264, 0.3719, 0.2953], ["H", "2i", 0.1781, 0.0349, 0.1466], ["H", "2i", 0.2843, 0.9468, 0.5312], ["H", "2i", 0.3356, 0.7958, 0.7734], ["H", "2i", 0.3186, 0.6288, 0.2747], ["H", "2i", 0.3809, 0.4476, 0.1339], ["H", "2i", 0.3832, 0.5714, 0.504], ["H", "2i", 0.4215, 0.7033, 0.6202], ["H", "2i", 0.4621, 0.1794, 0.5585], ["H", "2i", 0.5388, 0.8878, 1.0008], ["H", "2i", 0.5317, 0.8587, 0.2242], ["O", "2i", 0.214, 0.3629, 0.8952], ["O", "2i", 0.2397, 0.3881, 0.6979]], "relaxed_in": "r²SCAN+rVV10", "starting_structure": "a measured one from the Crystallography Open Database"}, "ground_state": {"method": "r²SCAN+rVV10", "program": "dft", "energy_above_hull_meV_per_atom": 165, "band_gap_eV": 3.97, "magnetic_order": "none"}, "notes_on_the_results": {"notes": ["Spin–orbit coupling doesn't change the gap in r²SCAN on this structure, and so is taken not to change HSE06's.", "The remaining notes are on the crystal's structure and ground state.", "Its volume ends 7% smaller than in the measured structure from which it began. The calculation leaves out thermal and zero-point expansion."]}, "run_times": {"this_property": ["HSE06 single point with band energies (60 atoms, 12 k-points, bands at 5 k-points): 35 s on 16 vCPUs (Intel Xeon).", "r²SCAN single point, 2 runs (60 atoms): 10 s (20 k-points) and 33 s (84 k-points) on 16 vCPUs (Intel Xeon).", "r²SCAN single point with band energies, 3 runs (60 atoms, 20 k-points): from 17 s (bands at 15 k-points) to 46 s (bands at 113 k-points) on 16 vCPUs (Intel Xeon), summing to 85 s.", "r²SCAN+SOC single point with band energies (60 atoms, 20 k-points, with a search for the band edges over many further k-points): 27 s on 16 vCPUs (Intel Xeon).", "Together these used 51 vCPU-minutes.", "Of these, the runs added for a study of the band edges with spin–orbit coupling (methods run: r²SCAN, r²SCAN+SOC) used 41 vCPU-minutes.", "A calculation may also rest on runs that weren't added for it."]}}